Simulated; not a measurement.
{"formula": "BiFeIrO6", "space_group": "P-31c", "property": "magnetic ground state among collinear orders", "method": {"name": "r²SCAN+U (U = 2.5 eV on Fe)", "program": "The DFT code, and the DFT code for spin–orbit coupling, in r²SCAN's locally collinear form", "known_error": "On oxides and halides with a U in our tests, it told rightly whether a magnet has a net moment or is an antiferromagnet in 158 of 184, missed measured ordered moments by 0.3 μB on average, and gave an order to 10 of 11 that really have none. Its competing phases and elements may have used one too. Put on one zero, their energies agreed within 0.13 meV per atom in nine of ten, but about one magnetic run in fifty ended in another state."}, "notes": ["The moments are spins alone, and a site's is that within a sphere whose radius is about 0.4 of its atom's shortest bond. That holds only a third to three quarters of a 4d or 5d ion's spin.", "The values with spin–orbit coupling rest on a further run, with no atom moved and the spins started along c. All the others leave it out.", "The magnetic orders were compared without spin–orbit coupling, which is strong on Ir, and can change which is lowest."], "caution": "Some of these results are doubtful; see the notes after them.", "structure": {"cell": {"a": 5.345, "c": 8.453}, "sites": [["Bi", "2c", "1/3", "2/3", 0.25], ["Fe", "2b", 0, 0, 0], ["Ir", "2d", "2/3", "1/3", 0.25], ["O", "12i", 0.0318, 0.3501, 0.6242]], "relaxed_in": "r²SCAN+U (U = 2.5 eV on Fe)", "starting_structure": "a calculated one from the Alexandria database"}, "values": {"magnetic_order": "ferrimagnetic", "kind_of_order_is_decided_in_this_method": false, "net_moment_μB_per_formula_unit": 1.0, "magnetisation_T": 0.11, "site_moments_μB": {"Fe": [4.01, -4.01], "Ir": 0.44, "O": [0.14, -0.02]}, "spin_polarisation_at_fermi_level_percent": -97, "whole_band_gap_of_the_insulating_spin_eV": 0.36, "with_spin_orbit": {"sizes_of_spin_moments_μB": {"Fe": 4.02, "Ir": 0.34}, "net_spin_moment_μB_per_formula_unit": 0.77}, "without_it_on_the_same_k_points": {"sizes_of_spin_moments_μB": {"Fe": 4.02, "Ir": 0.45}, "net_spin_moment_μB_per_formula_unit": 1.0}, "list_of_orders": [{"order": "the ground state's order (spins opposed in half of the Fe–Ir pairs at 3.74 Å, all of the Fe–Fe pairs at 4.23 Å and none of the Ir–Ir pairs at 5.23 Å)", "energy_meV_per_magnetic_atom": -6.4}, {"order": "spins opposed in half of the Fe–Ir pairs at 3.74 Å, all of the Fe–Fe pairs at 4.23 Å and all of the Ir–Ir pairs at 5.23 Å", "energy_meV_per_magnetic_atom": -4.0}, {"order": "parallel spins", "energy_meV_per_magnetic_atom": 0}, {"order": "Fe opposed to Ir (spins opposed in all of the Fe–Ir pairs at 3.74 Å, none of the Fe–Fe pairs at 4.23 Å and none of the Ir–Ir pairs at 5.23 Å)", "energy_meV_per_magnetic_atom": 13.3}]}, "ground_state": {"method": "r²SCAN+U", "program": "The DFT code, and the DFT code for spin–orbit coupling, in r²SCAN's locally collinear form", "energy_above_hull_meV_per_atom": 122}, "notes_on_the_results": {"notes": ["By their coarse meshes of k-points, the list's energies can be several meV off.", "The polarisation is averaged over about 0.1 eV, and is negative since it favours the minority spin.", "The magnetic order is undecided, since the lowest states are too close to rank with confidence. One of them has opposed spins and no net moment, and the values are for another. Spins are opposed in half of the Fe–Ir pairs at 3.74 Å and in all of the Fe–Fe pairs at 4.23 Å.", "This is the lowest state found from 15 collinear starts. The list's distances and energies, per Fe or Ir atom, are from rougher runs with fewer k-points, on the structure relaxed from parallel spins. With the full k-points, and relaxed only where that promised a gain, this state lies 7.2 meV per Fe or Ir atom below parallel spins. Relaxing this order promised next to no gain, so its structure is the one to which the parallel start relaxed. The list leaves out further states, from +6.7 up.", "The Ir ions lie on a symmetry axis and, by a rough count from the net moment, may have their d level partly filled. Uniform strains that split it led to no clearly lower state, but no run started from a Jahn–Teller distortion that alternates from ion to ion. So r²SCAN+U could have missed a gap that needs such a distortion, or an order of the orbitals or charges.", "The electrons with a U may settle in several states, and this is the lowest that a search found in this cell.", "It is a half-metal, with its gap in the majority spin.", "The crystal comes out as a metal with its U, which suits insulators: a U favours moments, and an order of charges or orbitals that would open a gap can be missed.", "Spin–orbit coupling takes the ground state's density of states at the Fermi level from 0.25 to 0.36 per eV per atom. The states vary steeply with energy near the Fermi level, so their average can be far from the density at that level itself.", "That build's U acts on slightly different orbitals, and its runs started from the ground state's moments, but not from its filling of the orbitals. Of the runs with and without the coupling, the DFT code warned, as it usually does for a metal with a U, that a state with another order of spins, orbitals or charges may be lower and have a gap.", "With spin–orbit coupling, Ir's spin density can point many ways within each atom, and r²SCAN has no unique form for that. The run with it takes the locally collinear form, which follows the spin's direction at each point. The gap and Ir's spin can depend strongly on that choice, and on the code. The projected form, which is the DFT code's default and takes only the spin along one axis, tends to give narrower gaps, and the multicollinear form wider ones. None is known to be the most accurate.", "The integral of the spin density's size, whatever its direction, is 5.40 μB per formula unit with the coupling and 5.57 without it."]}}